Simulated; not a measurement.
{"material": "amorphous SiO₂/largely crystalline HfO₂ with an oxide layer of 50% Be and 50% Sn", "family": "dipole layers between amorphous silica and largely crystalline hafnia", "design": {"dopant": "Sn", "codopant": "Be", "share": 50}, "added_cations_1e14_per_cm2": {"Be": 3.63, "Sn": 3.63}, "method": "Learned potentials made this structure. NEP89 quenched the two films, and PET-MAD relaxed them, and then, with every mass set to 25 u, melted the middle of the stack at 5000 K, held it at 3200 K for 4.5 ps, cooled it to 1400 K in 9 ps and then to 100 K, and relaxed it. r²SCAN at 500 eV (PAW, Γ point, dipole correction) then relaxed it for up to 12 steps, towards 0.12 eV/Å. Atoms tagged 0 stayed where the potentials put them, and those tagged 2 moved as one body. The undoped stacks' and crystalline oxides' values were calculated beforehand in the DFT code, with the same PAW files. A threshold shift is the vacuum step of a blank, which is the same stack with a layer of HfO₂, less this stack's.", "check_against_measurements": "This method missed its check: for six elements, differences between mean shifts were 0.32 V off, where 0.25 was allowed and predicting no change gives 0.44. That supports a large change's direction, and not its size. The other quantities are unchecked. No measured shift was compared for Be. No measured shift was compared for Sn.", "limits": "There is no silicon channel, gate metal or fixed charge, and the layer was put at the interface by hand. The potentials have no explicit long-range electrostatics. PET-MAD's energies favour large dipoles more than r²SCAN's do, so it probably exaggerates differences between layers. The slab's free faces can set its gap. The melt's height is fixed by an assumed volume for each oxide, which the added thickness mostly repeats.", "note": "This is one small glass. Its step scatters from glass to glass by 0.6 to 1.2 V, depending on the layer, so only the mean of many is a prediction. A state's shares are as the DFT code divides it among the atoms, and another division would give other shares.", "zero_of_the_shifts": "The blank only adds HfO₂ to HfO₂, which should shift nothing, yet its vacuum step lies 0.26 ± 0.05 V from that of the stack with no layer, for an unknown cause. So the zero of these shifts is unsure by about that much, and those from the blank were mostly more negative than the measured ones.", "threshold_shift_of_all_cells_V": {"mean": -0.002, "standard_error": 0.074, "cells": 120, "mean_from_the_stack_with_no_layer": 0.257}, "r2SCAN": {"vacuum_step_hafnia_less_silica_eV": -1.616, "slab_gap_eV": 3.298, "highest_filled_state_shares": {"Si": 0.0, "O": 0.94, "Hf": 0.05, "Be": 0.0, "Sn": 0.0}, "lowest_empty_state_shares": {"Si": 0.01, "O": 0.58, "Hf": 0.04, "Be": 0.01, "Sn": 0.35}, "threshold_shift_V": -0.301, "largest_force_left_eV_per_angstrom": 0.09, "dopants": {"Be": {"effective_coordination_number": 3.33, "oxygen_bond_angstrom": 1.593, "share_of_its_oxygens_on_Si": 0.23, "share_of_its_oxygens_on_Hf": 0.92}, "Sn": {"effective_coordination_number": 4.81, "oxygen_bond_angstrom": 2.015, "share_of_its_oxygens_on_Si": 0.13, "share_of_its_oxygens_on_Hf": 0.8}}, "Si_O_Si_bridges": 43, "oxygens_on_one_Si": 10, "O_O_bonds": 0}, "structure_from_the_learned_potentials": {"cell_angstrom": [10.5, 10.5, 28.0], "elements": "Si Si O O Si O Si O O O O O Si O O O Si O O O O Si O O Si O O O O O Si O O O O O O Si O O Si O O O Si O O O O O O Si O Si O O O Si O Si Si O Si Si Si Si Si O Si O Si O O O O Hf O Hf O O Hf O O Hf Hf Hf O Hf Hf O Hf O O O O O O O O Hf Hf O O O Hf Hf O Hf O O O O O Hf O O Hf Hf O O O Hf O O O O O Hf O O O Hf Hf O O O O Hf Hf Hf O O O O Be O O Be O O Sn Be O O O Sn O O Be O O Sn Sn O", "tags": "11101100101010010100111100111001100011101110011100100000011110100000011022212222111112112111122221212221221222112112221111211121112221221121212111111111111111111111", "positions_angstrom": [[9.641, 6.836, 11.329], [0.464, 4.729, 13.078], [9.76, 7.416, 9.806], [8.092, 8.083, 7.561], [0.104, 2.297, 8.76], [8.157, 6.142, 11.255], [3.524, 4.917, 7.587], [3.116, 3.634, 6.642], [9.665, 8.081, 12.361], [4.098, 6.416, 5.095], [4.164, 3.539, 11.272], [0.769, 2.7, 5.666], [6.226, 8.966, 15.425], [2.774, 8.664, 6.065], [2.64, 6.227, 7.228], [7.864, 1.543, 9.234], [5.498, 5.743, 5.727], [0.063, 3.078, 10.177], [1.29, 6.825, 5.139], [4.812, 10.078, 5.659], [3.545, 8.728, 10.406], [4.428, 4.879, 10.388], [3.404, 5.843, 14.231], [3.471, 0.946, 10.425], [6.309, 0.128, 5.853], [5.06, 5.32, 7.234], [6.003, 7.888, 10.82], [3.956, 6.2, 11.162], [3.446, 4.621, 9.139], [6.863, 2.955, 7.296], [2.055, 2.389, 6.622], [5.412, 2.234, 9.348], [4.345, 8.109, 12.906], [10.346, 6.828, 7.48], [1.585, 2.335, 8.18], [8.13, 5.674, 8.574], [3.794, 9.143, 17.122], [8.864, 0.548, 9.948], [5.436, 1.548, 12.117], [6.619, 6.899, 5.671], [9.375, 2.954, 11.282], [10.219, 0.714, 9.07], [5.622, 10.191, 9.852], [3.594, 10.123, 8.094], [2.75, 7.057, 5.834], [8.103, 3.711, 10.63], [5.988, 5.06, 10.013], [8.185, 9.589, 10.097], [6.418, 1.572, 5.094], [9.166, 7.465, 5.239], [7.612, 8.773, 14.669], [3.431, 10.082, 6.488], [10.021, 4.987, 5.729], [7.791, 7.989, 5.954], [2.642, 0.963, 6.124], [6.151, 4.342, 5.12], [6.517, 0.387, 7.438], [4.438, 7.733, 11.379], [6.966, 9.883, 12.247], [3.985, 10.094, 9.663], [4.64, 2.041, 10.795], [9.66, 3.036, 7.649], [7.588, 5.156, 10.08], [9.029, 7.041, 8.4], [10.364, 6.546, 5.869], [6.956, 3.012, 5.663], [6.589, 1.735, 8.324], [8.534, 3.008, 5.267], [9.867, 3.431, 6.074], [9.103, 1.307, 11.406], [6.676, 9.36, 10.756], [7.341, 9.453, 5.401], [5.855, 7.366, 22.9], [8.247, 9.115, 20.893], [3.048, 0.365, 22.847], [2.442, 2.376, 18.836], [5.526, 2.116, 21.089], [9.664, 0.362, 21.378], [5.854, 0.366, 22.9], [2.998, 9.116, 20.89], [8.618, 9.511, 13.204], [8.743, 5.116, 17.053], [1.84, 4.329, 16.161], [2.012, 2.469, 15.489], [5.178, 3.595, 17.58], [6.999, 9.115, 22.477], [6.058, 1.806, 17.59], [7.882, 1.964, 18.795], [4.413, 7.365, 21.373], [3.163, 1.017, 14.283], [1.86, 6.254, 15.51], [1.651, 0.358, 18.851], [9.438, 0.513, 14.13], [5.526, 5.615, 21.088], [2.997, 2.116, 20.891], [0.606, 0.362, 22.903], [2.997, 5.618, 20.891], [6.859, 2.45, 14.701], [8.296, 3.866, 22.852], [7.805, 5.454, 18.714], [1.751, 5.612, 22.478], [5.855, 3.866, 22.902], [0.276, 9.114, 21.09], [9.343, 3.743, 19.137], [7.0, 5.614, 22.478], [1.75, 2.113, 22.478], [6.764, 3.714, 18.97], [7.0, 2.114, 22.478], [0.605, 3.863, 22.906], [3.046, 3.865, 22.846], [10.323, 3.138, 15.409], [8.787, 1.405, 16.972], [8.247, 2.116, 20.894], [2.38, 6.057, 18.813], [6.82, 7.306, 18.854], [3.047, 7.366, 22.849], [9.663, 7.363, 21.378], [4.414, 3.866, 21.374], [0.834, 2.289, 17.516], [3.428, 2.353, 17.074], [3.401, 6.22, 17.123], [10.499, 4.238, 17.351], [0.275, 5.613, 21.091], [9.794, 8.982, 17.491], [4.057, 3.307, 14.673], [1.517, 4.219, 18.916], [0.274, 2.114, 21.093], [2.904, 9.327, 18.883], [1.475, 7.887, 18.905], [9.35, 7.256, 19.217], [0.607, 7.363, 22.903], [1.752, 9.112, 22.477], [9.663, 3.863, 21.379], [1.418, 0.356, 15.986], [8.296, 7.366, 22.853], [8.296, 0.364, 22.851], [4.252, 0.423, 19.239], [8.044, 8.952, 18.725], [4.414, 0.367, 21.375], [5.207, 7.272, 17.47], [5.525, 9.116, 21.087], [6.908, 0.144, 19.121], [8.247, 5.617, 20.893], [4.071, 3.792, 19.19], [4.02, 7.311, 14.177], [0.683, 6.272, 17.352], [0.265, 5.709, 11.744], [0.032, 7.62, 18.179], [4.08, 7.441, 19.242], [5.217, 7.672, 15.356], [0.052, 0.372, 17.546], [5.588, 0.622, 18.487], [0.328, 5.771, 14.314], [9.404, 0.44, 19.256], [6.586, 8.945, 17.029], [8.734, 2.068, 15.049], [1.837, 3.852, 13.383], [9.796, 3.549, 12.738], [3.275, 4.384, 13.831], [5.993, 5.43, 17.308], [2.543, 8.084, 14.859], [5.117, 1.697, 14.044], [3.112, 9.857, 15.373], [5.297, 10.276, 14.986]]}, "structure_after_r2SCAN": {"cell_angstrom": [10.5, 10.5, 28.0], "elements": "Si Si O O Si O Si O O O O O Si O O O Si O O O O Si O O Si O O O O O Si O O O O O O Si O O Si O O O Si O O O O O O Si O Si O O O Si O Si Si O Si Si Si Si Si O Si O Si O O O O Hf O Hf O O Hf O O Hf Hf Hf O Hf Hf O Hf O O O O O O O O Hf Hf O O O Hf Hf O Hf O O O O O Hf O O Hf Hf O O O Hf O O O O O Hf O O O Hf Hf O O O O Hf Hf Hf O O O O Be O O Be O O Sn Be O O O Sn O O Be O O Sn Sn O", "tags": "11101100101010010100111100111001100011101110011100100000011110100000011022212222111112112111122221212221221222112112221111211121112221221121212111111111111111111111", "positions_angstrom": [[9.568, 6.861, 11.328], [0.299, 4.752, 13.064], [9.732, 7.438, 9.811], [8.092, 8.083, 7.561], [0.098, 2.285, 8.757], [8.098, 6.146, 11.233], [3.524, 4.917, 7.587], [3.116, 3.634, 6.642], [9.539, 8.091, 12.376], [4.098, 6.416, 5.095], [4.133, 3.552, 11.257], [0.769, 2.7, 5.666], [5.955, 9.018, 15.378], [2.774, 8.664, 6.065], [2.64, 6.227, 7.228], [7.86, 1.53, 9.23], [5.498, 5.743, 5.727], [0.026, 3.079, 10.169], [1.29, 6.825, 5.139], [4.812, 10.078, 5.659], [3.486, 8.735, 10.384], [4.396, 4.898, 10.385], [3.149, 5.919, 14.22], [3.411, 0.967, 10.386], [6.309, 0.128, 5.853], [5.06, 5.32, 7.234], [5.943, 7.914, 10.869], [3.922, 6.211, 11.168], [3.413, 4.636, 9.138], [6.863, 2.955, 7.296], [2.055, 2.389, 6.622], [5.405, 2.232, 9.35], [4.192, 8.15, 12.894], [10.346, 6.828, 7.48], [1.585, 2.335, 8.18], [8.13, 5.674, 8.574], [3.486, 9.232, 17.078], [8.848, 0.527, 9.948], [5.296, 1.529, 12.133], [6.619, 6.899, 5.671], [9.309, 2.946, 11.238], [10.207, 0.704, 9.073], [5.575, 10.2, 9.859], [3.594, 10.123, 8.094], [2.75, 7.057, 5.834], [8.042, 3.704, 10.583], [5.946, 5.085, 9.989], [8.134, 9.58, 10.083], [6.418, 1.572, 5.094], [9.166, 7.465, 5.239], [7.345, 8.747, 14.648], [3.431, 10.082, 6.488], [10.021, 4.987, 5.729], [7.791, 7.989, 5.954], [2.642, 0.963, 6.124], [6.151, 4.342, 5.12], [6.517, 0.387, 7.438], [4.366, 7.756, 11.379], [6.91, 9.94, 12.234], [3.943, 10.103, 9.662], [4.583, 2.05, 10.771], [9.66, 3.036, 7.649], [7.547, 5.158, 10.055], [9.029, 7.041, 8.4], [10.364, 6.546, 5.869], [6.956, 3.012, 5.663], [6.589, 1.735, 8.324], [8.534, 3.008, 5.267], [9.867, 3.431, 6.074], [9.067, 1.308, 11.395], [6.633, 9.376, 10.754], [7.341, 9.453, 5.401], [5.492, 7.459, 22.841], [7.884, 9.208, 20.834], [2.684, 0.458, 22.788], [2.103, 2.463, 18.79], [5.162, 2.208, 21.03], [9.301, 0.455, 21.319], [5.491, 0.459, 22.841], [2.634, 9.209, 20.831], [8.468, 9.482, 13.271], [8.416, 5.206, 16.98], [1.553, 4.408, 16.125], [1.729, 2.546, 15.459], [4.835, 3.685, 17.511], [6.635, 9.208, 22.418], [5.708, 1.889, 17.533], [7.528, 2.053, 18.737], [4.05, 7.458, 21.314], [2.911, 1.114, 14.257], [1.593, 6.343, 15.482], [1.298, 0.444, 18.807], [9.181, 0.533, 14.197], [5.162, 5.708, 21.029], [2.634, 2.209, 20.832], [0.242, 0.455, 22.844], [2.634, 5.712, 20.832], [6.601, 2.534, 14.657], [7.932, 3.959, 22.793], [7.467, 5.541, 18.641], [1.387, 5.705, 22.419], [5.491, 3.959, 22.843], [-0.088, 9.207, 21.031], [8.995, 3.844, 19.075], [6.636, 5.708, 22.419], [1.387, 2.206, 22.419], [6.42, 3.8, 18.895], [6.636, 2.207, 22.419], [0.242, 3.956, 22.847], [2.682, 3.958, 22.787], [10.033, 3.219, 15.347], [8.468, 1.517, 16.928], [7.883, 2.209, 20.835], [2.033, 6.143, 18.766], [6.477, 7.407, 18.825], [2.683, 7.459, 22.79], [9.299, 7.456, 21.319], [4.05, 3.959, 21.315], [0.511, 2.367, 17.454], [3.101, 2.417, 17.043], [3.081, 6.301, 17.094], [10.172, 4.325, 17.277], [-0.089, 5.706, 21.032], [9.465, 9.078, 17.429], [3.881, 3.393, 14.717], [1.177, 4.309, 18.851], [-0.089, 2.206, 21.034], [2.554, 9.418, 18.827], [1.125, 7.985, 18.839], [9.012, 7.342, 19.147], [0.243, 7.456, 22.844], [1.388, 9.205, 22.418], [9.299, 3.956, 21.32], [1.134, 0.43, 15.94], [7.932, 7.458, 22.794], [7.933, 0.457, 22.792], [3.899, 0.522, 19.184], [7.706, 9.053, 18.665], [4.051, 0.46, 21.316], [4.89, 7.366, 17.448], [5.162, 9.209, 21.028], [6.554, 0.234, 19.07], [7.883, 5.71, 20.834], [3.731, 3.877, 19.13], [3.766, 7.383, 14.151], [0.361, 6.362, 17.286], [0.195, 5.734, 11.73], [-0.309, 7.707, 18.113], [3.726, 7.536, 19.195], [4.923, 7.742, 15.339], [-0.278, 0.458, 17.486], [5.239, 0.7, 18.425], [0.087, 5.791, 14.285], [9.052, 0.524, 19.193], [6.294, 9.038, 16.983], [8.456, 2.144, 14.995], [1.661, 3.868, 13.416], [9.663, 3.573, 12.695], [3.08, 4.446, 13.879], [5.666, 5.53, 17.274], [2.264, 8.181, 14.787], [4.876, 1.764, 14.029], [2.836, 9.945, 15.328], [5.045, 10.335, 14.93]]}, "run_times": ["melt and quench of 2 cells with the learned potential PET-MAD, 64 runs (164 atoms): 2,167 to 7,486 s each on 4 vCPUs (AMD EPYC, Intel Xeon).", "r²SCAN relaxation, 128 runs (164 atoms): 135 to 988 s each on 16 vCPUs (AMD EPYC, Intel Xeon).", "HSE06 single point, 4 runs (164 atoms): 730 to 1,393 s each on 16 vCPUs (AMD EPYC, Intel Xeon)."]}